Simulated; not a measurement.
{"formula": "La3NpO4Cl4", "space_group": "P4mm", "property": "Bader charges", "method": {"name": "r²SCAN+U (U = 1 eV on Np), with Bader's analysis of the density", "program": "our DFT code", "known_error": "In our tests on over 100 crystals, our DFT code's and VASP's mean charges of an element differed by 0.01 e in the median, and by about 0.3 e at most, in perchlorates, where our DFT code's match a calculation with all the electrons."}, "notes": ["A Bader charge is not an oxidation state: in a salt it's usually smaller, and in an alloy it also counts how the atoms share the space.", "Our own script averages the atoms' charges, and gives any maximum of the density on a bond between two like atoms of a non-metal or metalloid to those atoms.", "The values leave out spin–orbit coupling.", "The remaining notes are on the crystal's structure and ground state.", "The ground state's moments on neptunium are the spins alone, without the orbital moments that spin–orbit coupling brings. The real moments on neptunium, and their order, may be quite different, or they may vanish.", "With spin–orbit coupling a gap in r²SCAN+U is usually too narrow, so it needn't be nearer the real one than the gap without.", "r²SCAN+U can choose the wrong magnetic order, or give one to a crystal that really has none."], "caution": "The crystal's structure or ground state is in some doubt; see the notes after the results.", "values": {"mean_charges_e": {"La": 2.13, "Np": 2.14, "O": -1.34, "Cl": -0.79}, "mean_basin_volumes_Å3": {"La": 19.0, "Np": 19.4, "O": 12.7, "Cl": 26.5}}, "structure": {"cell": {"a": 4.099, "c": 13.869}, "sites": [["La", "1a", 0, 0, 0], ["La", "1a", 0, 0, 0.4961], ["La", "1b", 0.5, 0.5, 0.6721], ["Np", "1b", 0.5, 0.5, 0.1747], ["O", "2c", 0.5, 0, 0.0877], ["O", "2c", 0.5, 0, 0.5841], ["Cl", "1a", 0, 0, 0.2682], ["Cl", "1a", 0, 0, 0.7697], ["Cl", "1b", 0.5, 0.5, 0.3982], ["Cl", "1b", 0.5, 0.5, 0.9028]], "relaxed_in": "r²SCAN+U (U = 1 eV on Np)", "starting_structure": "a calculated one, made by putting other elements into a structure from the Materials Project or the Crystallography Open Database and relaxing it with the learned potential PET-OMat"}, "ground_state": {"method": "r²SCAN+U", "program": "our DFT code", "energy_above_hull_meV_per_atom": 2, "magnetic_order": "ferromagnetic", "kind_of_order_is_decided_in_this_method": false}, "notes_on_the_results": {"notes": ["The remaining notes are on the crystal's structure and ground state.", "The magnetic order is undecided, since the lowest states are too close to rank with confidence.", "An order of the f orbitals shifts atoms by up to 0.02 Å, which is averaged out in the structure that is given."]}, "run_times": {"this_property": ["Our DFT code, r²SCAN+U single point with Bader charges (12 atoms, 192 k-points, spin-polarised): 44 s on 16 vCPUs (AMD EPYC)."]}}